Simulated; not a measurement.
{"formula": "NdCo2B2", "space_group": "P2_1/c", "property": "plasma frequency and Fermi velocity", "method": {"name": "r²SCAN", "program": "Our DFT code and BoltzTraP2 26.3.1", "known_error": "In our tests on 28 metals, its plasma frequencies missed the measured ones by 13% in the median and were mostly too high, most of all in the magnets Fe and FeSn, at 1.7 and 2.6 times the measured."}, "notes": ["BoltzTraP2 interpolated the bands from 3042 irreducible k-points. The sums over the Fermi surface are at 300 K, without spin–orbit coupling. The plasma frequency is Drude's, unscreened. All electrons are taken to have one mean free path λ, which isn't calculated. Correlations that make electrons heavier are left out.", "The remaining notes are on the crystal's structure and ground state.", "A measured crystal that otherwise matches it is reported with a distortion to a lower symmetry, which the calculated one lacks.", "A real form can lie above another if it is made at high pressure or temperature. DFT can also misrank two forms, as r²SCAN puts rutile above anatase, and hcp Co above bcc.", "Nd is calculated as trivalent, with its 4f electrons held in the core, so their moment and levels are left out. Its PAW file is pslibrary's, regenerated with an added f projector that was set by agreement with VASP.", "r²SCAN puts the magnetic metals Cr, Fe and Co too low in energy beside many of their compounds, so one that has been made can seem unstable, most of all where that element is among its competing phases."], "caution": "The crystal's structure or ground state is in some doubt; see the notes after the results.", "structure": {"cell": {"a": 6.741, "b": 5.75, "c": 6.443, "beta": 92.83}, "sites": [["Nd", "4e", 0.2461, 0.1216, 0.4895], ["Co", "4e", 0.1338, 0.6748, 0.3107], ["Co", "4e", 0.3821, 0.6046, 0.6119], ["B", "4e", 0.0728, 0.5674, 0.6035], ["B", "4e", 0.4256, 0.6441, 0.3145]], "relaxed_in": "r²SCAN", "starting_structure": "a measured one from the Crystallography Open Database"}, "values": {"plasma_frequency_eV": 2.11, "rms_fermi_velocity_1e5_m_per_s": 2.22, "resistivity_times_mean_free_path_1e-16_ohm_m2": 26.4, "lowest_plasma_frequency_eV": 1.39, "highest_plasma_frequency_eV": 2.54, "resistivity_times_mean_free_path_along_best_axis_1e-16_ohm_m2": 20.4, "resistivity_times_mean_free_path_along_worst_axis_1e-16_ohm_m2": 51.5}, "ground_state": {"method": "r²SCAN", "program": "our DFT code", "energy_above_hull_meV_per_atom": 57, "magnetic_order_without_4f_moments": "none"}, "notes_on_the_results": {"notes": ["The plasma frequency is 2.54 eV along b, 2.22 normal to the ab plane and 1.39 along a, with a root mean square of 2.11. On their own k-mesh, these sums have 0.43 states per eV and atom at the Fermi level.", "The resistivity times λ is 20.4 × 10⁻¹⁶ Ω m² along b, 22.0 normal to the ab plane and 51.5 along a, with a harmonic mean of 26.4.", "The remaining notes are on the crystal's structure and ground state.", "The crystal's relaxation began in space group P-1 with 20 atoms in the primitive cell, and ended within 0.03 Å of the higher symmetry of space group P2_1/c.", "The crystal lies 57 meV per atom above another structure of this formula, one from the Materials Project in space group I4/mmm."]}, "run_times": {"this_property": ["Our DFT code, r²SCAN single point with band energies, 11 runs (20 atoms, 180 k-points): from 27 s (bands at 151 k-points) to 57 s (bands at 761 k-points) on 16 vCPUs (AMD EPYC), summing to 7.4 min.", "BoltzTraP2, band interpolation and Boltzmann transport, 4 runs (20 atoms, 10 bands): from 3 s (151 irreducible k-points) to 56 s (3,042 irreducible k-points) on 4 vCPUs (AMD EPYC), summing to 72 s.", "Together these used 2.0 vCPU-hours."]}}